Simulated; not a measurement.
{"formula": "C18H10Cl8CuF4N2S2", "space_group": "P-1", "property": "relaxed structure and formation energy", "method": {"name": "r²SCAN+rVV10", "program": "dft", "known_error": "On molecular and organic crystals with hydrogen in our tests, none with a Hubbard U, it put 14 formation energies 0.1 eV per atom below their measured enthalpies, and made volumes 5% too small, on average. Its competing phases and elements may have used one too. Put on one zero, their energies agreed within 0.13 meV per atom in nine of ten, but about one magnetic run in fifty ended in another state."}, "notes": ["The hull is built from a list of measured and predicted phases of these elements, in the same method. Most of those were relaxed by a learned potential and then loosely by DFT, which in a few left the potential's cell as it was.", "In our tests the cohesive energies of 22 transition metals missed by 0.4 eV per atom on average, and a compound carries its elements' errors in proportion.", "The formation energy leaves out zero-point energy, which matters with so much hydrogen.", "An organic compound can lie far above the hull and still keep, since its bonds change only over high barriers.", "The groups are judged by their atoms' distances, and leave out bonds to metals.", "A label such as H1 counts that element's sites, in the structure's order.", "Our list of phases has no other structure of this formula, so none was compared.", "r²SCAN binds monovalent Cu in halides too weakly against divalent Cu and the metal, by 0.3 to 0.5 eV for each Cu atom in our tests against measurement. So it makes the real CuCl, CuBr and CuI unstable, and halides with less Cu too stable.", "Without a U, the gap in r²SCAN+rVV10 of a compound with moments on an open d shell can be several times too narrow.", "r²SCAN+rVV10 can choose the wrong magnetic order, or give one to a crystal that really has none."], "caution": "Some of these results are doubtful; see the notes after them.", "values": {"formation_energy_eV_per_atom": -0.267, "energy_above_hull_meV_per_atom": 282, "cohesive_energy_eV_per_atom": 4.62, "band_gap_eV": 1.42, "gap_is_direct": false, "least_direct_gap_eV": 2.05, "density_g_per_cm3": 1.97, "volume_Å3_per_atom": 13.88, "magnetic_order": "ferromagnetic", "kind_of_order_is_decided_in_this_method": false, "net_moment_μB_per_formula_unit": 1.0, "covalent_groups_of_non_metals_per_formula_unit": {"C16H8F4N2S2": 1, "CHCl3": 2}, "dimensions_of_bonding": 1, "is_polar": false, "nearest_neighbours_Å": {"H–C": 1.08, "C–F": 1.33, "N–C": 1.34, "C–C": 1.38, "C–Cl": 1.77, "C–S": 1.77, "N–Cu": 1.98, "Cu–Cl": 2.27}, "neighbours": {"N": "2 C at 1.34 Å (119° apart) and 1 Cu at 1.98 Å", "H1, H2, H3, H4 and H5": "1 C at 1.08 to 1.09 Å", "Cu": "2 N at 1.98 Å (180° apart) and 2 Cl at 2.27 Å [CuN₂Cl₂ square]", "C1, C3 and C6": "1 H at 1.08 Å and 2 C at 1.38 to 1.39 Å (C–C–C 119°)", "C2": "1 N at 1.34 Å, 1 C at 1.39 Å (N–C–C 122°) and 1 S at 1.77 Å", "C4": "1 H at 1.09 Å and 3 Cl at 1.77 Å", "C5": "1 H at 1.08 Å, 1 N at 1.34 Å and 1 C at 1.38 Å (N–C–C 122°)", "C7 and C9": "1 F at 1.33 Å and 2 C at 1.39 Å", "C8": "2 C at 1.39 Å (118° apart) and 1 S at 1.77 Å", "S": "2 C at 1.77 Å (101° apart)", "Cl1, Cl3 and Cl4": "1 C at 1.77 Å", "Cl2": "1 Cu at 2.27 Å", "F1 and F2": "1 C at 1.33 Å"}, "lowest_mixture_of_other_formulas": [{"formula": "C", "share_of_atoms": 0.378}, {"formula": "NH4(HCl)3Cl", "space_group": "R3c", "share_of_atoms": 0.178, "formation_energy_eV_per_atom": -0.674, "structure_is_by_analogy": true}, {"formula": "NH4Cl", "space_group": "P-43m", "share_of_atoms": 0.178, "formation_energy_eV_per_atom": -0.706, "structure_is_from": "the Materials Project"}, {"formula": "CF4", "space_group": "C2/c", "share_of_atoms": 0.111, "formation_energy_eV_per_atom": -2.036, "structure_is_from": "the Materials Project"}, {"formula": "S2Cl2", "space_group": "Fdd2", "share_of_atoms": 0.089, "formation_energy_eV_per_atom": -0.269, "structure_is_from": "the Materials Project"}, {"formula": "CuCl2", "space_group": "C2/m", "share_of_atoms": 0.067, "formation_energy_eV_per_atom": -0.804, "structure_is_from": "the Materials Project"}], "energy_above_that_mixture_meV_per_atom": 282}, "measured": ["Measured at an unlisted temperature: a = 7.553 Å, b = 9.030 Å, c = 11.106 Å, α = 102.01°, β = 108.74° and γ = 102.89° (Inorganic Chemistry, 1998; COD 4323183). The relaxed volume is 6.2% smaller. In the measured cell, the relaxed fractional coordinates put every atom but H within 0.15 Å of its measured place, and every H within 0.29 Å. A measured place of H is often rough, above all where it was found with X-rays, which hardly see H and put it too near the atom that it is bonded to.", "Measured: volume 14.81 Å³/atom (293 K, diffraction)."], "structure": {"cell": {"a": 7.287, "b": 8.85, "c": 10.854, "alpha": 101.07, "beta": 107.68, "gamma": 102.72}, "sites": [["N", "2i", 0.0659, 0.7957, 0.9539], ["H", "2i", 0.1622, 0.5871, 0.2374], ["H", "2i", 0.1344, 0.9474, 0.6443], ["H", "2i", 0.1859, 0.3965, 0.86], ["H", "2i", 0.3672, 0.8992, 0.0727], ["H", "2i", 0.4589, 0.6477, 0.0202], ["Cu", "1a", 0, 0, 0], ["C", "2i", 0.0412, 0.4823, 0.1684], ["C", "2i", 0.0795, 0.3363, 0.1317], ["C", "2i", 0.1536, 0.5098, 0.8861], ["C", "2i", 0.2043, 0.8739, 0.5925], ["C", "2i", 0.2547, 0.788, 1.0064], ["C", "2i", 0.3041, 0.647, 0.9756], ["C", "2i", 0.3603, 0.3491, 0.4546], ["C", "2i", 0.4112, 0.4205, 0.3609], ["C", "2i", 0.4476, 0.4272, 0.5912], ["S", "2i", 0.3236, 0.3117, 0.1894], ["Cl", "2i", 0.089, 0.8422, 0.4169], ["Cl", "2i", 0.166, 0.1001, 0.8736], ["Cl", "2i", 0.1654, 0.6882, 0.6344], ["Cl", "2i", 0.4643, 0.9772, 0.6491], ["F", "2i", 0.228, 0.2034, 0.4139], ["F", "2i", 0.3933, 0.3546, 0.6768]], "relaxed_in": "r²SCAN+rVV10", "before_relaxation": {"source": "a measured one from the Crystallography Open Database", "space_group": "P-1", "cell": {"a": 7.553, "b": 9.03, "c": 11.106, "alpha": 102.01, "beta": 108.74, "gamma": 102.89}, "sites": [["N", "2i", 0.063, 0.797, 0.9483], ["H", "2i", 0.1401, 0.5715, 0.2272], ["H", "2i", 0.1527, 0.941, 0.6429], ["H", "2i", 0.1812, 0.4241, 0.8598], ["H", "2i", 0.3468, 0.8858, 0.0561], ["H", "2i", 0.4264, 0.6562, 0.0061], ["Cu", "1a", 0, 0, 0], ["C", "2i", 0.0392, 0.4794, 0.1694], ["C", "2i", 0.0784, 0.3371, 0.1343], ["C", "2i", 0.1513, 0.5179, 0.8826], ["C", "2i", 0.2108, 0.8754, 0.5951], ["C", "2i", 0.2478, 0.7925, 0.9986], ["C", "2i", 0.2969, 0.6556, 0.9687], ["C", "2i", 0.3587, 0.3536, 0.4493], ["C", "2i", 0.4111, 0.4243, 0.3608], ["C", "2i", 0.4449, 0.4277, 0.5848], ["S", "2i", 0.3201, 0.3206, 0.1885], ["Cl", "2i", 0.0982, 0.8495, 0.4248], ["Cl", "2i", 0.1484, 0.1015, 0.8752], ["Cl", "2i", 0.172, 0.6917, 0.6282], ["Cl", "2i", 0.4628, 0.9742, 0.6529], ["F", "2i", 0.2228, 0.2101, 0.403], ["F", "2i", 0.3878, 0.3544, 0.6655]]}}, "notes_on_the_results": {"notes": ["DFT reaches this structure both by itself and after a learned potential has taken the relaxation's first steps. No distortion of lower symmetry was looked for, except any that an order of spins or orbitals brings, so the crystal may be unstable against one.", "Another state ties with parallel spins, which are shown by convention.", "Its volume ends 6% smaller than in the measured structure from which it began. The calculation leaves out thermal and zero-point expansion.", "The strongest bonds, judged by their lengths, form chains and separate CHCl₃ groups, and the shortest contact between those is H–F at 2.50 Å. Between atoms other than H it is C–F at 3.05 Å.", "The formation energy is relative to N₂ molecules, H₂ molecules, fcc Cu, graphite, orthorhombic S₈, Cl₂ molecules and F₂ molecules.", "The magnetic order is undecided, since the lowest states are too close to rank with confidence. The spins lie 7.3 Å or more apart and hardly couple, so they would be paramagnetic at all but the lowest temperatures.", "The gap depends on the order: in r²SCAN+rVV10 and on the same k-points, another state, with opposed spins and no net moment, has a gap that is 0.08 eV wider.", "The band gap runs from the top of the valence bands at the zone-boundary point k = (0, 0.5, −0.5) in the majority spin to the bottom of the conduction bands at the zone-boundary point k = (0.5, 0, 0) in the other. The least direct gap within one spin lies at the zone-boundary point k = (0, 0.5, −0.5). Here k is in the reciprocal axes of the conventional cell."]}, "run_times": {"relaxation_and_ground_state": ["The learned potential PET-MAD, first guess at the structure, which DFT may not use (45 atoms): 20 s on 4 vCPUs (Intel Xeon).", "r²SCAN+rVV10 single point, 16 runs: from 10 s (45 atoms, 18 k-points, light settings) to 27 s (90 atoms, 12 k-points, spin-polarised, light settings) on 16 vCPUs (AMD EPYC), summing to 5.0 min.", "r²SCAN+rVV10 relaxation, 5 runs (spin-polarised): from 26 s (45 atoms, 12 k-points, 8 steps) to 78 s (90 atoms, 36 k-points, 2 steps) on 16 vCPUs (AMD EPYC), summing to 4.6 min.", "r²SCAN+rVV10 single point with band energies, 2 runs (45 atoms, 72 k-points, spin-polarised): 60 s (bands at 44 k-points) and 93 s (bands at 83 k-points) on 16 vCPUs (AMD EPYC).", "Together these used 3.2 vCPU-hours."]}}